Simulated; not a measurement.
{"formula": "Ti2OsPtSb2", "space_group": "I-42d", "property": "Bader charges", "method": {"name": "r²SCAN, with Bader's analysis of the density", "program": "our DFT code", "known_error": "In our tests on over 100 crystals, our DFT code's and VASP's mean charges of an element differed by 0.01 e in the median, and by about 0.3 e at most, in perchlorates, where our DFT code's match a calculation with all the electrons."}, "notes": ["A Bader charge is not an oxidation state: in a salt it's usually smaller, and in an alloy it also counts how the atoms share the space.", "Our own script averages the atoms' charges, and gives any maximum of the density on a bond between two like atoms of a non-metal or metalloid to those atoms.", "The values leave out spin–orbit coupling.", "The remaining notes are on the crystal's structure and ground state.", "With spin–orbit coupling a gap in r²SCAN is usually too narrow, so it needn't be nearer the real one than the gap without."], "caution": "The crystal's structure or ground state is in some doubt; see the notes after the results.", "structure": {"cell": {"a": 6.172, "c": 12.315}, "sites": [["Ti", "8d", 0.2431, 0.25, 0.125], ["Os", "4a", 0, 0, 0], ["Pt", "4b", 0, 0, 0.5], ["Sb", "8d", 0.755, 0.25, 0.125]], "relaxed_in": "r²SCAN", "starting_structure": "a calculated one from the Open Quantum Materials Database"}, "values": {"mean_charges_e": {"Ti": 1.48, "Os": -1.54, "Pt": -1.63, "Sb": 0.11}, "mean_basin_volumes_Å3": {"Ti": 10.9, "Os": 24.4, "Pt": 25.0, "Sb": 23.0}}, "ground_state": {"method": "r²SCAN", "program": "our DFT code", "energy_above_hull_meV_per_atom": 0, "magnetic_order": "none"}, "notes_on_the_results": {"notes": ["The remaining notes are on the crystal's structure and ground state.", "Without spin–orbit coupling, a narrow gap in r²SCAN of a compound of Sb, Te, Hg or Tl can be too wide as well as too narrow."]}, "run_times": {"this_property": ["Our DFT code, r²SCAN single point with Bader charges (12 atoms, 200 k-points): 47 s on 4 vCPUs (Intel Xeon)."]}}